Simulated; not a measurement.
{"formula": "Sb2Te5", "space_group": "C2/m", "property": "phonon spectrum", "method": {"name": "harmonic phonons by finite displacements in r²SCAN+rVV10", "program": "Our DFT code for the forces and phonopy 4.13 for the interpolation, with our own scripts for the force constants and sums", "known_error": "In our tests of r²SCAN, 11 of 136 crystals with a measured structure had an imaginary mode, and in 7 crystals whose lowest mode was at 20i to 73i cm⁻¹, VASP's lay within 9 cm⁻¹ of it."}, "notes": ["The force constants are from frozen waves at 14 distinct wavevectors, on a superlattice that is at least 16 Å across.", "The LO–TO splitting is from Born charges and ε∞ found by perturbation theory in our DFT code with r²SCAN.", "The zone's boundary is listed only where a wave doubles the cell.", "The dispersion's lines are in the reciprocal axes of the conventional cell, and run from Γ up to the wave that doubles the primitive cell. A point with * is interpolated, which is least sure for the lowest branches, and can make a real mode imaginary. At ζ = 0 the longitudinal modes have their shift for that direction.", "A negative frequency is an imaginary one.", "Wavevectors q are in the reciprocal axes of the conventional cell.", "The values leave out spin–orbit coupling.", "The remaining notes are on the crystal's structure and ground state.", "Without spin–orbit coupling, a narrow gap in r²SCAN+rVV10 of a compound of Sb, Te, Hg or Tl can be too wide as well as too narrow.", "With spin–orbit coupling a gap in r²SCAN+rVV10 is usually too narrow, so it needn't be nearer the real one than the gap without."], "caution": "Some of these results are doubtful; see the notes after them.", "structure": {"cell": {"a": 15.301, "b": 4.145, "c": 9.238, "beta": 110.61}, "sites": [["Sb", "4i", 0.3756, 0, 0.6731], ["Te", "2a", 0, 0, 0], ["Te", "4i", 0.1339, 0, 0.5429], ["Te", "4i", 0.4239, 0, 0.1633]], "relaxed_in": "r²SCAN+rVV10", "starting_structure": "a calculated one from the Open Quantum Materials Database"}, "values": {"has_imaginary_modes": true, "most_imaginary_frequency_cm-1": -7, "most_imaginary_at": "q = (1, 0, 0)", "highest_frequency_cm-1": 187, "optical_frequencies_at_gamma_cm-1": [36, 37, 38, 48, 57, 60, 78, 83, 84, 97, 103, 109, 139, 140, 141, 166, 183, 185], "frequencies_at_zone_boundary_cm-1": {"q = (1, 0, 0)": [-7, 14, 28, 30, 36, 38, 45, 50, 71, 78, 91, 91, 97, 105, 119, 140, 141, 152, 170, 180, 187], "q = (1, 0, 1/2)": [11, 16, 30, 37, 37, 37, 42, 57, 71, 80, 83, 90, 97, 107, 108, 140, 141, 146, 168, 182, 184], "q = (0, 0, 1/2)": [15, 23, 30, 30, 33, 35, 43, 45, 78, 80, 84, 97, 100, 103, 127, 140, 140, 145, 163, 184, 185], "q = (1/2, 1/2, 0)": [30, 38, 43, 49, 55, 56, 59, 62, 73, 83, 86, 96, 98, 102, 106, 132, 148, 148, 149, 159, 160], "q = (1/2, 1/2, 1/2)": [33, 44, 46, 54, 54, 60, 60, 62, 69, 76, 83, 97, 97, 102, 109, 132, 146, 148, 151, 158, 160]}, "dispersion_cm-1": {"(ζ, 0, 0)": {"ζ = 0": [0, 0, 0, 36, 37, 40, 47, 57, 78, 78, 84, 88, 97, 103, 123, 139, 140, 141, 176, 184, 185], "ζ = 1/4*": [3, 5, 9, 35, 35, 41, 48, 55, 77, 78, 85, 89, 97, 103, 122, 139, 141, 143, 175, 183, 186], "ζ = 1/2": [2, 9, 16, 33, 33, 43, 49, 50, 74, 78, 87, 91, 97, 103, 121, 139, 141, 146, 173, 182, 186], "ζ = 3/4*": [-5, 13, 24, 30, 34, 44, 45, 50, 72, 78, 90, 91, 97, 104, 120, 140, 141, 150, 171, 181, 187], "ζ = 1": [-7, 14, 28, 30, 36, 38, 45, 50, 71, 78, 91, 91, 97, 105, 119, 140, 141, 152, 170, 180, 187]}, "(0, ζ, 0)": {"ζ = 0": [0, 0, 0, 36, 37, 38, 48, 57, 60, 83, 84, 97, 103, 109, 112, 139, 141, 151, 166, 183, 185], "ζ = 1/4*": [17, 30, 39, 40, 52, 58, 61, 62, 65, 78, 84, 92, 99, 102, 120, 142, 145, 146, 155, 165, 165], "ζ = 1/2": [30, 39, 41, 51, 53, 58, 61, 63, 72, 81, 86, 95, 99, 102, 107, 131, 148, 148, 150, 157, 162], "ζ = 3/4*": [32, 32, 38, 41, 44, 57, 58, 62, 67, 80, 85, 88, 99, 106, 115, 143, 146, 150, 154, 161, 166], "ζ = 1": [-7, 14, 28, 30, 36, 38, 45, 50, 71, 78, 91, 91, 97, 105, 119, 140, 141, 152, 170, 180, 187]}, "(0, 0, ζ)": {"ζ = 0": [0, 0, 0, 36, 37, 40, 47, 57, 78, 78, 84, 97, 97, 103, 125, 139, 140, 141, 167, 184, 185], "ζ = 1/8*": [7, 7, 10, 35, 35, 41, 47, 55, 78, 78, 84, 97, 97, 104, 125, 139, 141, 142, 166, 184, 185], "ζ = 1/4*": [12, 15, 20, 32, 32, 39, 47, 50, 78, 79, 84, 97, 98, 104, 126, 139, 141, 143, 165, 184, 185], "ζ = 3/8*": [15, 22, 27, 29, 31, 37, 45, 46, 78, 80, 84, 97, 99, 103, 126, 139, 141, 144, 164, 184, 185], "ζ = 1/2": [15, 23, 30, 30, 33, 35, 43, 45, 78, 80, 84, 97, 100, 103, 127, 140, 140, 145, 163, 184, 185]}}, "density_of_states": {"bin_width_cm-1": 10, "percent_of_modes": [1, 2, 4, 9, 9, 9, 7, 4, 9, 9, 5, 3, 0, 3, 11, 7, 5, 2, 2], "percent_imaginary": "<0.1"}, "mean_frequency_cm-1": null, "zero_point_energy_meV_per_atom": null, "vibrational_entropy_J_per_K_mol_atoms": null, "isochoric_heat_capacity_J_per_K_mol_atoms": null}, "ground_state": {"method": "r²SCAN+rVV10", "program": "our DFT code", "energy_above_hull_meV_per_atom": 109, "magnetic_order": "none"}, "notes_on_the_results": {"notes": ["There are imaginary modes at 1 of the 14 wavevectors that were calculated. The lowest calculated mode is 7i cm⁻¹ at the zone-boundary point q = (1, 0, 0). It has 78% of its kinetic energy on Te and 22% on Sb, and moves the atoms mostly along c. Te moves furthest. So the crystal would probably distort at 0 K, unless zero-point motion prevents it. Heat can make such a structure stable, which harmonic phonons can't show.", "The optical frequencies at Γ are without the shift of the longitudinal modes, which takes none above the highest.", "The sums over the modes don't count as values, since they need every mode to be real. With every imaginary mode taken as a real one of the same size, the sums over the zone give a mean frequency of 91 cm⁻¹, a zero-point energy of 16.9 meV per atom, and at 298 K an entropy of 49.8 and a heat capacity of 24.4 J/(K·mol of atoms)."]}, "run_times": {"this_property": ["Our DFT code, r²SCAN+rVV10 single point, 135 runs: from 13 s (7 atoms, 256 k-points) to 3.9 min (28 atoms, 64 k-points) on 16 vCPUs, summing to 3.3 h.", "Our DFT code, r²SCAN DFPT permittivity and Born charges with their ground state (7 atoms, 144 k-points, further k-points of its own for the field's response): 2.8 min on 16 vCPUs (AMD EPYC).", "phonopy, phonon spectrum and thermal properties from given force constants (7 atoms): 2 s on 4 vCPUs (Intel Xeon).", "phonopy, phonon density of states from given force constants (7 atoms): 2 s on 4 vCPUs (Intel Xeon).", "phonopy, phonon dispersion from given force constants (7 atoms): 2 s on 4 vCPUs (Intel Xeon).", "Together these used 53 vCPU-hours."]}}